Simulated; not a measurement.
{"formula": "Mn5Al", "space_group": "Cmmm", "property": "electric field gradients and quadrupole couplings", "method": {"name": "r²SCAN", "program": "dft", "known_error": "In our tests on 74 crystals, none a known magnet or with a U, 83 quadrupole couplings lay typically 10% from the measured ones, but small ones can be far off, and in four salts with nearly degenerate d orbitals Fe's Mössbauer splittings were mostly 1.6 to 3 times too large."}, "notes": ["The gradients are for atoms at rest. Vzz is the tensor's principal value of largest size. A coupling is the size of eQVzz/h, for the isotope's tabulated quadrupole moment Q (Stone, IAEA, INDC(NDS)-0833, 2021). A site's number counts its element's sites in the structure's order.", "The gradients are those of the magnetic state, whose order, uneven filling of the orbitals or slight distortion can give a site a gradient or an asymmetry that the structure's symmetry forbids. Where it makes a site's atoms differ, the largest is given. An NQR line leaves out the hyperfine field of that order, which would split it.", "The remaining notes are on the crystal's structure and ground state.", "r²SCAN can give a metal moments that are too large, or that the real one lacks, and can choose the wrong order.", "r²SCAN's large moments on Mn made several metals' volumes over 5% too large in our tests."], "caution": "Some of these results are doubtful; see the notes after them.", "structure": {"cell": {"a": 4.358, "b": 9.27, "c": 4.367}, "sites": [["Mn", "2a", 0, 0, 0], ["Mn", "4i", 0, 0.3326, 0], ["Mn", "4j", 0, 0.1732, 0.5], ["Al", "2c", 0.5, 0, 0.5]], "relaxed_in": "r²SCAN", "starting_structure": "a guess, made by putting other elements into a known structure and scaling its cell"}, "values": {"sites": {"Mn1": {"Vzz_1e21_V_per_m2": -0.94, "asymmetry": 0.81, "isotope": "55Mn", "quadrupole_coupling_size_MHz": 7.51, "highest_NQR_line_MHz": 2.05}, "Mn2": {"Vzz_1e21_V_per_m2": 0.46, "asymmetry": 0.25, "isotope": "55Mn", "quadrupole_coupling_size_MHz": 3.68, "highest_NQR_line_MHz": 1.09}, "Mn3": {"Vzz_1e21_V_per_m2": -0.56, "asymmetry": 0.46, "isotope": "55Mn", "quadrupole_coupling_size_MHz": 4.48, "highest_NQR_line_MHz": 1.29}, "Al": {"Vzz_1e21_V_per_m2": -0.27, "asymmetry": 0.05, "Vzz_axis": "along c", "isotope": "27Al", "quadrupole_coupling_size_MHz": 0.951, "highest_NQR_line_MHz": 0.285}}}, "ground_state": {"method": "r²SCAN", "program": "dft", "energy_above_hull_meV_per_atom": 17, "magnetic_order": "antiferromagnetic"}, "notes_on_the_results": {"notes": ["At Al, a coarser mesh of k-points changes the gradient by 5%.", "By Löwdin's projections, Al's p orbital along the axis of Vzz holds 1.10 electrons, and the two across it 1.07 each on average. These counts move charge from anions to cations, so they compare only between sites with like neighbours, and to about 0.03 electron. In our tests an imbalance of under 0.2 electron followed the gradient poorly.", "At Mn1, Mn2 and Mn3, a coarser mesh of k-points may change the gradient by up to a quarter, or by 0.04 × 10²¹ V/m² where it is small.", "Where the asymmetry is near 1, Vzz's sign and axis say little.", "The remaining notes are on the crystal's structure and ground state.", "The crystal's relaxation moved far from the starting structure."]}, "run_times": {"this_property": ["r²SCAN single point with electric field gradients, 2 runs (12 atoms, spin-polarised): 14 s (486 k-points) and 30 s (1,100 k-points) on 16 vCPUs (AMD EPYC).", "r²SCAN single point (12 atoms, 486 k-points, spin-polarised): 22 s on 16 vCPUs (AMD EPYC).", "Together these used 18 vCPU-minutes."]}}